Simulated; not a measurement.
{"formula": "CeAl2", "space_group": "Fd-3m", "property": "the elastic constants, and the bulk, shear and Young's moduli", "method": {"name": "small strains, starting from the crystal as relaxed in vdW-DF-cx", "program": "VASP 6.6.1", "run_in": "vdW-DF-cx", "as_run": ["VASP strained the relaxed crystal, in vdW-DF-cx."], "in_general": "The cell is strained slightly along each independent direction, its atoms are relaxed, and the elastic constants are read from the stresses, in the ground state's own method and magnetic order. The moduli are Hill's means for a dense polycrystal at 0 K. They say how a perfect crystal gives at first, and nothing of when it yields or breaks. Our DFT code, VASP or ABINIT gives the forces and stresses, and our own scripts fit the constants to them. Outside our DFT code they also relax the atoms, and they correct VASP's stress for its cutoff."}, "notes": ["VASP strained the relaxed crystal, in vdW-DF-cx."], "values": {"bulk_modulus_in_GPa": 76, "shear_modulus_in_GPa": 50, "Young's_modulus_in_GPa": 123}, "structure": {"origin_choice": 2, "cell": {"a": 7.9}, "sites": [["Ce", "8a", 0.125, 0.125, 0.125], ["Al", "16d", 0.5, 0.5, 0.5]], "relaxed_in": "vdW-DF-cx", "starting_structure": "a measured one from the Crystallography Open Database"}, "notes_on_the_results": {"notes": ["Elastic constants in GPa (atoms relaxed under strains of about 2%): C₁₁ = 165, C₁₂ = 32.1, C₄₄ = 41.3.", "A polycrystal, by Hill's mean: bulk modulus 76.4 GPa, shear modulus 50.0 GPa, Young's modulus 123 GPa, Poisson's ratio 0.23."]}, "run_times": {"this_calculation": ["The learned potential PET-OMat, finite-difference Hessian to precondition DFT's relaxation, 3 runs (6 atoms): 1 to 11 s each on 4 vCPUs (AMD EPYC), summing to 23 s.", "VASP, vdW-DF-cx relaxation in a fixed cell for the elastic constants, 3 runs (6 atoms, 12×12×12 k-mesh, spin-polarised): from 85 s (1 step) to 14 min (3 steps) on 16 vCPUs (AMD EPYC), summing to 28 min.", "Together these used 7.5 vCPU-hours."]}}